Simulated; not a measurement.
{"formula": "Mg4PtAu", "space_group": "R-3m", "property": "optical response and colour of a metal", "method": {"name": "r²SCAN", "program": "dft", "known_error": "In our tests on 21 metals, its reflectance near 633 nm missed the measured one by 4 percentage points in the median, but by 19 to 28 in copper, TiN and AuAl₂, and in an earlier test by 38 in VN."}, "notes": ["The spectrum is that of independent particles, without local fields or spin–orbit coupling. The free electrons' damping isn't calculated, but taken as 0.1 eV. The transitions between bands are smeared by 0.1 eV, and their lifetimes, which would smooth peaks and dips, are left out.", "A reflectance is a flat surface's at normal incidence, and the colour is that of its mirror reflection in daylight. They and ε are means over polarisations. The film is free-standing and has that mean ε, and the sunlight is AM1.5G. The sphere is far smaller than the wavelength, and a value for a range is a mean over photon energy.", "The lowest plasmon is taken as the first energy at which ε₁ rises through zero with an ε₂ under 2, or under 5 if that zero is sharp. The strongest peak of energy loss can lie far higher. Over 8 eV ε₁ often grazes zero, so the plasmon can be many eV wide, and another zero could have counted. Its energy hasn't been tested against measurement."], "structure": {"cell": {"a": 4.447, "c": 22.052}, "sites": [["Mg", "6c", 0, 0, 0.1209], ["Mg", "6c", 0, 0, 0.3718], ["Pt", "3a", 0, 0, 0], ["Au", "3b", 0, 0, 0.5]], "relaxed_in": "r²SCAN", "starting_structure": "a calculated one from the Alexandria database"}, "values": {"unscreened_plasma_energy_of_free_electrons_eV": 6.16, "least_unscreened_plasma_energy_over_polarisations_eV": 5.94, "polarisation_of_plasmon_and_onset": "none, as they are those of the mean ε", "lowest_plasmon_eV": 8.04, "interband_onset_eV": null, "reflectance_percent": {"450 nm": 77, "550 nm": 73, "633 nm": 77, "650 nm": 77}, "permittivity_at_633_nm": {"ε1": -19, "ε2": 14}, "interband_ε2": {"0.5 eV": 31, "0.75 eV": 19, "1 eV": 20, "1.25 eV": 47, "1.5 eV": 28, "2 eV": 13, "3 eV": 4.1, "5 eV": 2.8}, "plasmonic_quality_−ε1/ε2_at_633_nm": 1.3, "colour_CIELAB": {"L*": 89, "a*": 2, "b*": -1, "C*": 2}, "sunlight_absorbed_by_an_opaque_piece_percent": 24, "daylight_through_a_10_nm_film_percent": 28, "width_of_hyperbolic_range_eV": 0.0, "absorption_of_a_small_sphere_in_water_um2_per_um3": {"400 to 700 nm": 18, "700 to 1350 nm": 3.5}, "mean_interband_ε2_from_800_to_2500_nm": 28}, "ground_state": {"method": "r²SCAN", "program": "dft", "energy_above_hull_meV_per_atom": 76, "magnetic_order": "none"}, "notes_on_the_results": {"notes": ["The free electrons' plasma energy is 6.16 eV (6.3 across c and 5.9 along c). With the transitions between bands, the lowest plasmon lies at 8.04 eV, where the mean ε₁ rises through zero and ε₂, with the free electrons' part, is 1.4. By axis, the lowest plasmons are: 8.00 eV across c and none under 8 eV along c.", "Up to 8 eV, the mean ε₂ of the transitions between bands has a local peak of 47 at 1.3 eV. It is already over 1 at 0.3 eV, the lowest energy that is looked at, so no onset is given. A clear window, in which it stays under 1 just above the plasmon, is looked for only where the plasmon lies under 5 eV.", "Between 0.5 and 5 eV, a small sphere of it in water absorbs with its most prominent peak at 4.32 eV, where its cross-section for each volume is 156 μm² per μm³ and ε is −3.0 + 2.8i for the polarisation that absorbs most. The sphere's plasmon needs ε₁ near −3.5 and a small ε₂."]}, "run_times": {"this_property": ["r²SCAN single point with independent-particle optics (6 atoms, 500 k-points, 82 bands, k·p interpolation between the k-points): 50 s on 4 vCPUs (Intel Xeon)."]}}